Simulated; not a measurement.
{"formula": "CaLa2Ru", "space_group": "R3m", "property": "orbital make-up of the electronic states", "method": {"name": "r²SCAN, with Löwdin's projections of the states", "program": "our DFT code", "known_error": "In our tests on 61 crystals, our DFT code and VASP agreed within 0.05 eV on a centre and 1 point on a share nine times in ten, but another choice of orbitals often changes a share by 10 to 60% of itself, and typically moves a centre by 0.1 eV, or by 0.3 for an early metal's d and 0.7 for a metal's p."}, "notes": ["Our DFT code projects the states on free atoms' orbitals, made orthogonal by Löwdin's method, and our own script averages over energy, so counts and shares are approximate.", "A shell's centre is the mean energy of the middle 80% of its filled states, over all its element's atoms, and its marks are the means around their 10% and 90% points. Its count includes its share of the bonds, so a formally empty shell has one too.", "Energies are from the Fermi level, and states are counted down to −12 eV, or −17 for La 5d. A shell may have gaps between its marks, so its centre is a mean and needn't be a level. Weight in a distant band can pull a mark far out, and the centre too.", "Densities of states are of both spins, and are converged to about 5%, except beside narrow peaks and in dips. Those at the Fermi level are averaged over about 0.1 eV, so beside a steep edge they take in its tail.", "The rest of the states lies in shells that aren't named, such as most elements' outer s, or in no orbital, as between the atoms. Most metals' empty p shells aren't projected on, so their neighbours' counts and shares take in part of that weight.", "The empty d shell of Ca is projected on for the shares, and not for the counts.", "The d shells of Ca and La are wide enough to take in part of the neighbours' states, so their weight in the filled states and at the Fermi level can be too high.", "The f shell of La is empty in the free atom, so its count is mixed in from other states, and its weight in the filled states and at the Fermi level depends much on the projection."], "values": {"filled_shells": {"La 5d": {"electrons_per_atom": 2.2, "centre_eV": -1.62, "lower_mark_eV": -2.8, "upper_mark_eV": -0.4}, "La 4f": {"electrons_per_atom": 0.2, "centre_eV": -1.58, "lower_mark_eV": -2.4, "upper_mark_eV": -0.7}, "Ru 4d": {"electrons_per_atom": 7.5, "centre_eV": -1.83, "lower_mark_eV": -2.7, "upper_mark_eV": -1.2}}, "states_at_the_fermi_level_per_eV_per_atom": 0.58, "mean_states_per_eV_per_atom_in_ranges_from_the_fermi_level": {"−1.5 to 0 eV": 1.05, "−0.3 to 0 eV": 0.48, "0 to 0.3 eV": 0.9, "0 to 1.5 eV": 1.23}, "shares_at_the_fermi_level_percent": {"La 5d": 46, "Ca 3d": 22, "Ru 4d": 6, "La 4f": 3, "the rest": 23}, "states_at_the_fermi_level_per_eV_per_atom_of_its_element": {"Ca 3d": 0.5, "La 5d": 0.53, "La 4f": 0.036, "Ru 4d": 0.13}}, "structure": {"cell": {"a": 4.126, "c": 29.253}, "sites": [["Ca", "3a", 0, 0, 0], ["La", "3a", 0, 0, 0.22], ["La", "3a", 0, 0, 0.4499], ["Ru", "3a", 0, 0, 0.8357]], "relaxed_in": "r²SCAN", "starting_structure": "a calculated one from the Alexandria database"}, "ground_state": {"method": "r²SCAN", "program": "our DFT code", "energy_above_hull_meV_per_atom": null, "magnetic_order": "ferrimagnetic"}, "notes_on_the_results": {"notes": ["Within 1.5 eV of the Fermi level the density of states, per eV and atom and averaged over about 0.1 eV, is highest (2.36) at −1.35 eV. It stays above half of that from −2.33 to −1.02 eV, which reaches beyond those 1.5 eV. Within 1.5 eV of the Fermi level it is lowest (0.46) at −0.15 eV.", "The remaining notes are on the crystal's structure and ground state.", "The spin density's absolute value adds up to 0.90 μB per formula unit, and the moments within atomic spheres, without their signs, to 0.05. Before it's relaxed, this state lies 6.5 meV per atom below the one without spin. DFT often gives a metal weak moments that the real one lacks, so this one's may not be real.", "The energy above the hull has no value, since the competing phases weren't searched for spins that no one atom holds, which could lower them too. The crystal's state without spin lies at least 79 meV per atom above the hull, by our list of measured and predicted phases in the same method, and perhaps much more. Another structure of this formula, one from Alexandria in space group C2/m, lies 46 meV per atom below the crystal's state without spin."]}, "run_times": {"this_property": ["Our DFT code, r²SCAN single point with density of states, 2 runs (4 atoms, 10×10×10 k-mesh, 19×19×19 k-mesh for the density of states, spin-polarised): 7.8 to 9.5 min each on 4 vCPUs (Intel Xeon).", "Our DFT code, r²SCAN single point with density of states, 2 runs (4 atoms, 10×10×10 k-mesh, 19×19×19 k-mesh for the density of states, spin-polarised): 3.4 to 3.7 min each on 16 vCPUs (Intel Xeon).", "Together these used 3.0 vCPU-hours.", "Of these, the runs added for the analysis of the shells (methods run: r²SCAN) used 93 vCPU-minutes.", "Of these, the runs added for the analysis of the Fermi level (methods run: r²SCAN) used 90 vCPU-minutes.", "A calculation may also rest on runs that weren't added for it."]}}